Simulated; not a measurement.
{"formula": "SrAg2In2", "space_group": "I4/mmm", "property": "relaxed structure and formation energy", "method": {"name": "r²SCAN", "program": "dft", "known_error": "On alloys and other crystals with few anions or none in our tests, it missed measured formation enthalpies by 0.05 eV per atom and volumes by 1.5% on average. Its competing phases and elements may have used any of our builds. Put on one zero, their energies agreed within 0.13 meV per atom in nine of ten, but about one magnetic run in fifty ended in another state."}, "notes": ["A learned potential took the relaxation's first steps, and DFT finished it. No distortion of lower symmetry was looked for, except any that an order of spins or orbitals brings, so the crystal may be unstable against one.", "The hull is built from a list of measured and predicted phases of these elements, in the same method. Most of those were relaxed by a learned potential and then loosely by DFT, which in a few left the potential's cell as it was.", "In our tests the cohesive energies of 22 transition metals missed by 0.4 eV per atom on average, and a compound carries its elements' errors in proportion.", "The states at the Fermi level are averaged over about 0.1 eV.", "The formation energy is relative to fcc Sr (ferromagnetic in r²SCAN, unlike the real metal; the moments lower that metal by about 8 meV per Sr atom), fcc Ag and tetragonal In."], "structure": {"cell": {"a": 4.584, "c": 12.1}, "sites": [["Sr", "2a", 0, 0, 0], ["Ag", "4e", 0, 0, 0.3875], ["In", "4d", 0, 0.5, 0.25]], "relaxed_in": "r²SCAN", "before_relaxation": {"source": "a calculated one from the Open Quantum Materials Database", "space_group": "I4/mmm", "cell": {"a": 4.593, "c": 12.289}, "sites": [["Sr", "2a", 0, 0, 0], ["Ag", "4e", 0, 0, 0.389], ["In", "4d", 0, 0.5, 0.25]]}}, "values": {"formation_energy_eV_per_atom": -0.321, "energy_above_hull_meV_per_atom": 51, "cohesive_energy_eV_per_atom": 2.79, "band_gap_eV": 0.0, "states_at_fermi_level_per_eV_per_atom": 0.46, "unenhanced_sommerfeld_coefficient_mJ_per_K2_per_mol_of_atoms": 1.08, "density_g_per_cm3": 6.96, "volume_Å3_per_atom": 25.43, "magnetic_order": "none", "dimensions_of_bonding": 3, "is_polar": false, "nearest_neighbours_Å": {"Ag–Ag": 2.72, "Ag–In": 2.83, "Sr–Ag": 3.52}, "neighbours": {"Sr": "8 Ag at 3.52 Å and 8 In at 3.80 Å", "Ag": "1 Ag at 2.72 Å, 4 In at 2.83 Å and 4 Sr at 3.52 Å", "In": "4 Ag at 2.83 Å, 4 In at 3.24 Å and 4 Sr at 3.80 Å [distorted cuboctahedron]"}, "lowest_mixture_of_other_formulas": [{"formula": "SrIn2", "space_group": "P6_3/mmc", "share_of_atoms": 0.6, "formation_energy_eV_per_atom": -0.621, "structure_is_from": "the Materials Project"}, {"formula": "Ag", "share_of_atoms": 0.4}], "energy_above_that_mixture_meV_per_atom": 51}, "notes_on_the_results": {"notes": ["Another structure of this formula, one built by analogy with a form of SrAu₂In₂, in space group Pnma, lies 26 meV per atom below the crystal. That structure has a formation energy of −0.347 eV per atom and 25.2 Å³ per atom, and is listed with 20 atoms in its primitive cell. On its own mesh of k-points, that structure's gap is zero in r²SCAN.", "No lower state came from starting with parallel spins."]}, "run_times": {"relaxation_and_ground_state": ["The learned potential PET-MAD, first guess at the structure, which DFT may not use (5 atoms): 11 s on 4 vCPUs (AMD EPYC).", "r²SCAN single point, 5 runs (5 atoms): from 6 s (243 k-points, light settings) to 14 s (243 k-points, spin-polarised, light settings) on 4 vCPUs, summing to 51 s.", "r²SCAN relaxation (5 atoms, 288 k-points, 8 steps): 14 s on 4 vCPUs (AMD EPYC).", "r²SCAN relaxation (5 atoms, 864 k-points, 5 steps): 36 s on 16 vCPUs (Intel Xeon).", "r²SCAN single point with band energies (5 atoms, 400 k-points, bands at 153 k-points): 16 s on 4 vCPUs (AMD EPYC).", "Together these used 16 vCPU-minutes."]}}